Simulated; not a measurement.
{"formula": "HfNb2Ga", "space_group": "Cmcm", "property": "plasma frequency and Fermi velocity", "method": {"name": "r²SCAN", "program": "The DFT code and BoltzTraP2 26.3.1", "known_error": "In our tests on 28 metals, its plasma frequencies missed the measured ones by 13% in the median and were mostly too high, most of all in the magnets Fe and FeSn, at 1.7 and 2.6 times the measured."}, "notes": ["BoltzTraP2 interpolated the bands from 1665 irreducible k-points. The sums over the Fermi surface are at 300 K, without spin–orbit coupling. The plasma frequency is Drude's, unscreened. All electrons are taken to have one mean free path λ, which isn't calculated. Correlations that make electrons heavier are left out."], "caution": "The crystal's structure or ground state is in some doubt; see the notes after the results.", "values": {"plasma_frequency_eV": 4.31, "rms_fermi_velocity_1e5_m_per_s": 4.06, "resistivity_times_mean_free_path_1e-16_ohm_m2": 11.8, "lowest_plasma_frequency_eV": 3.1, "highest_plasma_frequency_eV": 5.37, "resistivity_times_mean_free_path_along_best_axis_1e-16_ohm_m2": 7.77, "resistivity_times_mean_free_path_along_worst_axis_1e-16_ohm_m2": 18.6}, "structure": {"cell": {"a": 3.483, "b": 20.004, "c": 4.216}, "sites": [["Hf", "4c", 0, 0.1958, 0.25], ["Nb", "4c", 0, 0.5659, 0.25], ["Nb", "4c", 0, 0.9433, 0.25], ["Ga", "4c", 0, 0.3357, 0.25]], "relaxed_in": "r²SCAN", "starting_structure": "a calculated one from the Alexandria database"}, "ground_state": {"method": "r²SCAN", "program": "dft", "energy_above_hull_meV_per_atom": 41, "magnetic_order": "none"}, "notes_on_the_results": {"notes": ["The plasma frequency is 5.37 eV along a, 4.16 along c and 3.10 along b, with a root mean square of 4.31. On their own k-mesh, these sums have 0.79 states per eV and atom at the Fermi level.", "The resistivity times λ is 7.77 × 10⁻¹⁶ Ω m² along a, 13.8 along c and 18.6 along b, with a harmonic mean of 11.8.", "The remaining notes are on the crystal's structure and ground state.", "The crystal's relaxation moved far from the starting structure."]}, "run_times": {"this_property": ["r²SCAN single point with band energies (8 atoms, 384 k-points, bands at 108 k-points): 22 s on 4 vCPUs (AMD EPYC).", "r²SCAN single point with band energies, 6 runs (8 atoms, 384 k-points): from 11 s (bands at 320 k-points) to 26 s (bands at 1,665 k-points) on 16 vCPUs (AMD EPYC), summing to 93 s.", "BoltzTraP2, band interpolation and Boltzmann transport, 4 runs (8 atoms, 8 bands): from 5 s (265 irreducible k-points) to 19 s (1,665 irreducible k-points) on 4 vCPUs (AMD EPYC), summing to 37 s.", "Together these used 29 vCPU-minutes."]}}